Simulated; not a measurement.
{"material": "amorphous SiO₂/largely crystalline HfO₂ with an oxide layer of 50% Ba and 50% Nd", "family": "dipole layers between amorphous silica and largely crystalline hafnia", "design": {"dopant": "Ba", "codopant": "Nd", "share": 50}, "added_cations_1e14_per_cm2": {"Ba": 3.63, "Nd": 3.63}, "method": "Learned potentials made this structure. NEP89 quenched the two films, and PET-MAD relaxed them, and then, with every mass set to 25 u, melted the middle of the stack at 5000 K, held it at 3200 K for 4.5 ps, cooled it to 1400 K in 9 ps and then to 100 K, and relaxed it. r²SCAN in our DFT code at 500 eV (PAW, Γ point, dipole correction) then relaxed it for up to 12 steps, towards 0.12 eV/Å. Atoms tagged 0 stayed where the potentials put them, and those tagged 2 moved as one body. The undoped stacks' and crystalline oxides' values were calculated beforehand in our DFT code, with the same PAW files. A threshold shift is the vacuum step of a blank, which is the same stack with a layer of HfO₂, less this stack's. The learned potential is poor for open 4f shells, so it melted La in place of Nd, and only the DFT relaxation tells the two apart. There Nd is trivalent, with its 4f electrons held in the core, so their levels are left out of the gap.", "check_against_measurements": "This method missed its check: for six elements, differences between mean shifts were 0.32 V off, where 0.25 was allowed and predicting no change gives 0.44. That supports a large change's direction, and not its size. The other quantities are unchecked. No measured shift was compared for Ba. No measured shift was compared for Nd.", "limits": "There is no silicon channel, gate metal or fixed charge, and the layer was put at the interface by hand. The potentials have no explicit long-range electrostatics. PET-MAD's energies favour large dipoles more than r²SCAN's do, so it probably exaggerates differences between layers. The slab's free faces can set its gap. The melt's height is fixed by an assumed volume for each oxide, which the added thickness mostly repeats.", "note": "This is one small glass. Its step scatters from glass to glass by 0.6 to 1.2 V, depending on the layer, so only the mean of many is a prediction. A state's shares are as our DFT code divides it among the atoms, and another division would give other shares.", "caution": "Some of these results are doubtful; see the notes after them.", "zero_of_the_shifts": "The blank only adds HfO₂ to HfO₂, which should shift nothing, yet its vacuum step lies 0.26 ± 0.05 V from that of the stack with no layer, for an unknown cause. So the zero of these shifts is unsure by about that much, and those from the blank were mostly more negative than the measured ones.", "threshold_shift_of_all_cells_V": {"mean": -1.04, "standard_error": 0.076, "cells": 128, "mean_from_the_stack_with_no_layer": -0.775}, "r2SCAN": {"vacuum_step_hafnia_less_silica_eV": -0.153, "slab_gap_eV": 3.945, "highest_filled_state_shares": {"O": 0.95, "Si": 0.0, "Hf": 0.03, "Nd": 0.01, "Ba": 0.01}, "lowest_empty_state_shares": {"O": 0.65, "Si": 0.28, "Hf": 0.02, "Nd": 0.02, "Ba": 0.03}, "threshold_shift_V": -1.137, "largest_force_left_eV_per_angstrom": 0.104, "dopants": {"Ba": {"effective_coordination_number": 5.36, "oxygen_bond_angstrom": 2.682, "share_of_its_oxygens_on_Si": 0.57, "share_of_its_oxygens_on_Hf": 0.52}, "Nd": {"effective_coordination_number": 5.32, "oxygen_bond_angstrom": 2.405, "share_of_its_oxygens_on_Si": 0.45, "share_of_its_oxygens_on_Hf": 0.65}}, "Si_O_Si_bridges": 41, "oxygens_on_one_Si": 13, "O_O_bonds": 0}, "structure_from_the_learned_potentials": {"cell_angstrom": [10.5, 10.5, 29.0], "elements": "O Si O Si O O O Si Si Si Si O O O O O O O Si O O O O O O O O Si Si O O O Si Si Si Si O O O O O Si O Si Si O O Si O O O Si Si Si O O Si O O O O O O O O O O Si Si O O Si O O O Hf Hf O O O O Hf Hf O O Hf O O O Hf Hf O Hf O O O O O O Hf Hf Hf O Hf Hf O O O O O O O O O Hf Hf Hf O O O O Hf Hf O O O Hf O O Hf O Hf Hf O Hf O O O O Hf O O O O Nd Ba O O Nd O O Nd O O O Ba O Ba O Ba O Nd", "tags": "000111001000100001110011001000101100001100001110000111111100111110111110122111221122221221111121112222111211111111122221222222111121212122122222111111111111111111", "positions_angstrom": [[5.39, 8.342, 5.656], [2.246, 3.444, 5.74], [2.34, 6.485, 7.724], [0.521, 8.773, 10.958], [9.127, 5.19, 10.548], [10.01, 3.186, 14.839], [1.194, 2.421, 5.022], [0.856, 8.887, 6.238], [7.835, 4.477, 9.88], [4.861, 2.137, 6.354], [2.404, 6.354, 6.095], [0.125, 1.775, 7.347], [0.536, 0.824, 14.804], [1.341, 10.381, 5.801], [5.27, 7.155, 7.972], [6.27, 3.005, 6.366], [5.158, 4.375, 8.215], [3.572, 3.497, 10.209], [1.527, 1.246, 11.158], [6.555, 7.608, 12.096], [3.773, 2.955, 5.447], [7.704, 4.504, 8.25], [6.243, 7.473, 15.434], [4.638, 2.282, 12.889], [3.962, 6.274, 5.726], [1.108, 8.76, 7.836], [9.811, 8.97, 9.905], [6.443, 4.4, 7.219], [5.823, 9.786, 6.27], [7.312, 9.922, 5.681], [7.868, 0.217, 10.314], [1.628, 7.661, 5.5], [5.168, 8.501, 11.794], [7.272, 1.608, 10.942], [0.986, 2.712, 8.327], [5.941, 8.342, 8.827], [6.418, 5.698, 6.227], [5.719, 9.681, 7.898], [1.893, 8.23, 10.158], [0.822, 10.326, 11.384], [4.353, 1.982, 7.906], [0.433, 1.247, 5.844], [5.031, 0.62, 5.796], [8.786, 10.09, 6.234], [0.735, 2.287, 14.161], [5.031, 8.437, 10.175], [0.21, 7.989, 12.298], [1.553, 7.498, 8.738], [9.752, 8.802, 5.97], [9.444, 0.815, 5.382], [1.853, 4.984, 5.405], [4.676, 1.14, 11.778], [0.191, 5.127, 10.054], [6.488, 5.904, 12.097], [0.94, 2.138, 12.424], [3.11, 0.889, 11.381], [9.236, 3.15, 16.414], [5.613, 1.674, 10.48], [0.121, 3.906, 8.975], [8.699, 10.322, 7.849], [7.51, 8.311, 9.149], [6.598, 5.28, 10.573], [5.291, 10.134, 12.149], [0.364, 6.492, 9.205], [1.39, 1.816, 9.649], [2.088, 3.343, 7.339], [1.12, 4.974, 11.35], [8.493, 9.618, 9.293], [4.473, 3.146, 9.013], [7.878, 2.892, 10.188], [7.405, 1.647, 12.518], [5.295, 6.881, 6.37], [2.889, 6.661, 15.397], [7.871, 0.578, 23.974], [7.543, 9.328, 22.16], [7.525, 1.114, 18.734], [4.838, 10.494, 16.575], [8.972, 10.094, 18.584], [10.312, 0.583, 23.923], [5.014, 9.335, 21.964], [6.935, 5.865, 18.478], [5.485, 5.866, 19.829], [1.18, 4.078, 22.449], [2.62, 4.077, 23.976], [5.061, 7.583, 23.922], [9.017, 5.828, 23.549], [1.904, 6.355, 17.891], [7.871, 4.078, 23.978], [2.294, 2.328, 22.161], [2.403, 0.444, 18.644], [10.262, 10.361, 16.643], [5.751, 2.099, 18.317], [0.335, 2.444, 19.464], [0.89, 0.543, 20.268], [2.621, 0.577, 23.975], [3.946, 0.531, 20.029], [5.992, 0.89, 15.285], [3.924, 7.255, 19.778], [7.543, 2.33, 22.162], [3.765, 5.828, 23.55], [3.766, 9.327, 23.549], [6.43, 4.08, 22.45], [3.89, 9.04, 15.629], [2.294, 6.013, 19.74], [10.264, 9.005, 19.769], [2.293, 9.328, 22.161], [3.884, 4.624, 19.404], [10.143, 3.807, 17.636], [8.787, 9.227, 15.961], [0.917, 4.321, 20.207], [1.158, 7.576, 20.388], [6.243, 4.039, 20.398], [2.022, 3.233, 14.384], [0.716, 1.367, 17.782], [4.57, 2.562, 19.84], [1.18, 0.578, 22.45], [9.017, 2.329, 23.551], [10.312, 4.084, 23.919], [10.266, 2.335, 21.965], [8.792, 1.577, 16.701], [7.872, 7.578, 23.975], [1.181, 7.578, 22.447], [9.016, 9.328, 23.55], [2.621, 7.577, 23.973], [10.265, 9.338, 21.963], [10.264, 5.837, 21.964], [4.698, 6.648, 14.578], [4.774, 4.673, 15.048], [3.607, 9.263, 18.193], [2.422, 8.053, 16.84], [2.293, 5.827, 22.161], [5.018, 9.28, 19.795], [6.43, 7.578, 22.449], [1.006, 9.308, 18.193], [6.43, 0.578, 22.449], [4.104, 7.945, 12.845], [7.543, 5.828, 22.163], [10.312, 7.583, 23.92], [9.245, 7.394, 19.149], [3.766, 2.327, 23.551], [5.016, 2.334, 21.967], [5.061, 4.082, 23.922], [5.062, 0.58, 23.921], [5.014, 5.837, 21.965], [3.15, 4.111, 12.494], [9.959, 5.795, 13.434], [6.158, 9.764, 18.037], [2.59, 2.456, 19.194], [8.878, 5.169, 19.578], [3.312, 1.142, 16.942], [6.533, 0.413, 20.337], [6.467, 3.167, 14.512], [7.548, 5.259, 13.093], [7.943, 4.032, 16.077], [6.347, 7.73, 20.334], [7.572, 9.825, 13.886], [8.808, 2.436, 19.508], [2.174, 9.468, 13.688], [4.991, 5.572, 12.625], [2.786, 3.924, 16.751], [0.992, 8.86, 15.783], [7.559, 7.916, 17.403]]}, "structure_after_r2SCAN": {"cell_angstrom": [10.5, 10.5, 29.0], "elements": "O Si O Si O O O Si Si Si Si O O O O O O O Si O O O O O O O O Si Si O O O Si Si Si Si O O O O O Si O Si Si O O Si O O O Si Si Si O O Si O O O O O O O O O O Si Si O O Si O O O Hf Hf O O O O Hf Hf O O Hf O O O Hf Hf O Hf O O O O O O Hf Hf Hf O Hf Hf O O O O O O O O O Hf Hf Hf O O O O Hf Hf O O O Hf O O Hf O Hf Hf O Hf O O O O Hf O O O O Nd Ba O O Nd O O Nd O O O Ba O Ba O Ba O Nd", "tags": "000111001000100001110011001000101100001100001110000111111100111110111110122111221122221221111121112222111211111111122221222222111121212122122222111111111111111111", "positions_angstrom": [[5.39, 8.342, 5.656], [2.246, 3.444, 5.74], [2.34, 6.485, 7.724], [0.52, 8.79, 10.928], [9.163, 5.224, 10.552], [10.198, 3.216, 14.551], [1.194, 2.421, 5.022], [0.856, 8.887, 6.238], [7.895, 4.512, 9.852], [4.861, 2.137, 6.354], [2.404, 6.354, 6.095], [0.125, 1.775, 7.347], [0.628, 0.817, 14.521], [1.341, 10.381, 5.801], [5.27, 7.155, 7.972], [6.27, 3.005, 6.366], [5.158, 4.375, 8.215], [3.579, 3.492, 10.195], [1.642, 1.227, 11.034], [6.668, 7.662, 11.967], [3.773, 2.955, 5.447], [7.704, 4.504, 8.25], [6.397, 7.519, 15.317], [4.67, 2.357, 12.715], [3.962, 6.274, 5.726], [1.108, 8.76, 7.836], [9.801, 8.97, 9.889], [6.443, 4.4, 7.219], [5.823, 9.786, 6.27], [7.312, 9.922, 5.681], [7.871, 0.245, 10.284], [1.628, 7.661, 5.5], [5.301, 8.597, 11.711], [7.324, 1.687, 10.826], [0.986, 2.712, 8.327], [5.941, 8.342, 8.827], [6.418, 5.698, 6.227], [5.719, 9.681, 7.898], [1.894, 8.218, 10.158], [0.857, 10.353, 11.283], [4.353, 1.982, 7.906], [0.433, 1.247, 5.844], [5.031, 0.62, 5.796], [8.786, 10.09, 6.234], [0.907, 2.288, 13.932], [5.009, 8.461, 10.131], [0.178, 8.052, 12.28], [1.553, 7.498, 8.738], [9.752, 8.802, 5.97], [9.444, 0.815, 5.382], [1.853, 4.984, 5.405], [4.738, 1.203, 11.633], [0.226, 5.134, 10.06], [6.487, 5.956, 11.971], [1.082, 2.184, 12.232], [3.214, 0.805, 11.221], [9.386, 3.178, 16.075], [5.654, 1.829, 10.303], [0.121, 3.906, 8.975], [8.699, 10.322, 7.849], [7.508, 8.316, 9.148], [6.626, 5.307, 10.471], [5.469, 10.246, 11.96], [0.365, 6.49, 9.188], [1.482, 1.773, 9.541], [2.088, 3.343, 7.339], [1.168, 5.012, 11.344], [8.488, 9.62, 9.282], [4.566, 3.096, 9.067], [8.018, 2.919, 10.1], [7.414, 1.784, 12.396], [5.295, 6.881, 6.37], [2.947, 6.58, 15.11], [8.172, 0.612, 23.56], [7.844, 9.362, 21.746], [7.772, 1.156, 18.336], [5.047, 10.348, 16.182], [9.187, 10.085, 18.236], [10.613, 0.617, 23.509], [5.315, 9.369, 21.55], [7.209, 5.881, 18.043], [5.773, 5.881, 19.409], [1.481, 4.112, 22.035], [2.921, 4.111, 23.562], [5.362, 7.617, 23.508], [9.318, 5.862, 23.135], [2.065, 6.313, 17.588], [8.172, 4.112, 23.564], [2.594, 2.362, 21.747], [2.655, 0.469, 18.239], [10.447, 10.357, 16.343], [6.013, 2.151, 17.9], [0.589, 2.441, 19.137], [1.172, 0.571, 19.883], [2.922, 0.611, 23.561], [4.207, 0.549, 19.617], [6.177, 0.815, 14.935], [4.2, 7.252, 19.362], [7.844, 2.364, 21.748], [4.066, 5.862, 23.136], [4.067, 9.361, 23.135], [6.731, 4.114, 22.036], [4.053, 8.847, 15.315], [2.562, 5.998, 19.405], [10.51, 8.979, 19.406], [2.594, 9.362, 21.747], [4.168, 4.626, 19.05], [10.262, 3.888, 17.281], [8.98, 9.222, 15.649], [1.206, 4.323, 19.811], [1.472, 7.627, 19.985], [6.59, 4.084, 19.977], [2.224, 3.154, 14.201], [0.928, 1.411, 17.418], [4.854, 2.564, 19.444], [1.48, 0.612, 22.036], [9.318, 2.363, 23.137], [10.613, 4.118, 23.506], [10.567, 2.369, 21.551], [8.953, 1.608, 16.385], [8.172, 7.612, 23.561], [1.482, 7.612, 22.033], [9.317, 9.362, 23.136], [2.922, 7.611, 23.559], [10.566, 9.372, 21.55], [10.565, 5.871, 21.55], [4.816, 6.761, 14.43], [4.9, 4.719, 14.781], [3.808, 9.241, 17.84], [2.55, 8.004, 16.557], [2.594, 5.861, 21.747], [5.232, 9.28, 19.41], [6.731, 7.612, 22.035], [1.23, 9.341, 17.841], [6.731, 0.612, 22.035], [4.253, 8.088, 12.77], [7.844, 5.862, 21.749], [10.613, 7.617, 23.506], [9.537, 7.372, 18.762], [4.067, 2.361, 23.137], [5.316, 2.368, 21.553], [5.362, 4.116, 23.508], [5.362, 0.614, 23.507], [5.315, 5.871, 21.552], [3.219, 4.209, 12.401], [9.871, 5.828, 13.448], [6.375, 9.793, 17.686], [2.879, 2.461, 18.766], [9.085, 5.109, 19.085], [3.534, 1.033, 16.482], [6.781, 0.495, 19.943], [6.502, 3.16, 14.314], [7.479, 5.23, 12.976], [8.105, 4.045, 15.68], [6.632, 7.767, 19.888], [7.895, 9.921, 13.573], [9.063, 2.454, 19.132], [2.299, 9.504, 13.478], [4.956, 5.74, 12.416], [2.993, 3.945, 16.473], [1.139, 8.826, 15.487], [7.795, 8.007, 17.194]]}, "notes_on_the_results": {"known_limit": "Where our DFT code holds a lanthanide's 4f shell in the core, it uses pslibrary's PAW files with an added f projector. That projector was set by agreement with VASP, so a repeat in VASP isn't wholly independent. "}, "run_times": ["melt and quench of 2 cells with the learned potential PET-MAD, 64 runs (162 atoms): 2,136 to 4,537 s each on 4 vCPUs (AMD EPYC, Intel Xeon).", "r²SCAN relaxation in our DFT code, 128 runs (162 atoms): 134 to 1,223 s each on 16 vCPUs (AMD EPYC, Intel Xeon).", "HSE06 single point in our DFT code, 4 runs (162 atoms): 414 to 756 s each on 16 vCPUs (AMD EPYC, Intel Xeon)."]}